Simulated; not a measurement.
{"property": "core-level binding energies and their shifts (XPS)", "surface": "bare Ru(0001)", "species": "CH2 (methylene), adsorbed whole. Its C is bonded to 3 Ru of the surface; 1 of its H is bonded to 1 Ru of the surface.", "structure_from": "r²SCAN+rVV10 in our DFT code relaxed it, after a search with a learned potential. It's the lowest structure found in which the adsorbate stays whole, and its reactions, which may lead lower, weren't searched for. In that functional it lies at -4.60 eV from the clean slab and the free adsorbate.", "series": ["Core levels after adsorption of CHx on bare Ru(0001), changing the number of H", "Core levels after adsorption of CH2 on the close-packed faces of bare metals, changing the metal", "Core levels after adsorption of CH2 on the metals, nitrides and oxides that meet in selective deposition, changing the surface", "Core levels after adsorption of CH2 on Ru(0001), changing how the surface is ended"], "slab": "The slab was cut from the bulk crystal, with 4 atomic layers. The lowest 2 are held at the bulk's places. Here its cell has 64 Ru, C and 2 H in all, on 1.01 nm², which makes 0.99 of the added species per nm².", "definition": "A binding energy is the energy that takes one electron out of that atom's core shell, with the other electrons relaxed and the nuclei held, as in the main line of an X-ray photoelectron spectrum (XPS). It counts from the Fermi level. For a shift from a gas, the clean face's work function is added. A shift is this line less the other, so that a positive one is a higher binding energy. Its initial-state part is the change in the depth of the shell's Kohn–Sham level without a hole, and its final-state part is the rest, which is negative where the hole is better screened. Satellites, multiplets and vibrations are left out.", "method": "Plane-wave PAW DFT in VASP 6.6.1, in r²SCAN, RPBE and PBEsol, all on that one structure, with a cutoff of 450 eV, real-space projectors, Gaussian smearing of 0.15 eV, a shifted 3×3 mesh, and the Coulomb kernel cut off across the vacuum. The PAW files are Ru, C and H. Each energy is the difference of two self-consistent total energies, with and without the hole (ΔSCF). The hole is spherical and has no spin, and the rest of the core is frozen. The runs have no spin. The electron goes to the Fermi level. Our own classical correction, for a charge and its mirror image with the calculated dipole, takes out the repulsion of the hole's periodic images. Charges are Bader's, from critic2, and count the hole's own. They're only a rough guide to a shift, since a hole makes its atom's basin swell, and the border between two atoms of one element moves easily. So a species' gain of Bader electrons overstates what the hole draws from the slab, most of all where its atom is bonded to the surface. A bond here is a distance within about 0.4 Å of the sum of two covalent radii.", "scale": "The calculation gives only differences, so each functional is made to match one measured line of each element, which no shift depends on: C 1s at 290.84 eV in CH4 gas (as given by Wang and Chong, 2025); Ru 3d5/2 at 280 eV from the Fermi level in ruthenium (as given by the X-Ray Data Booklet).", "known_errors": "Our lab check was on faces of metals, clean and with atoms or small molecules. r²SCAN missed 19 measured shifts of the substrate's own top atoms by 0.07 eV on average, or 20% of their mean size (RPBE by 0.06 eV and PBEsol by 0.06 eV), and by 0.1 at most, and had the right sign in 15 of the 15 of 0.2 eV or more. It missed 34 binding energies by 0.20 eV on average, or 0.05% (RPBE by 0.26 eV and PBEsol by 0.27 eV), and by 0.7 at most. In a change of those from one species or surface to another it missed by 0.29 eV, or 23% of the changes' mean size. That met our own marks. On the molecules by which we chose the PAW files, r²SCAN's shifts differed on average from those of all-electron PySCF, whose whole core relaxes, by 0.05 eV for C (1%; 10 molecules; 0.03 eV in the final-state part alone) and 0.34 eV for Ru (5%; 3 molecules; 0.07 eV in the final-state part alone). In tests on Al, Cu or Ru, a line moved by 0.02 eV on average and 0.07 at most with the holes twice as far apart, at the same coverage (6 holes, in PBEsol); by 0.01 eV on average and 0.02 at most with a finer k-mesh (6 holes, in PBEsol); by 0.04 eV on average and 0.14 at most with a cutoff of 600 eV and exact projectors (6 holes, in r²SCAN). At the top of a tall species the holes' distance moved one by 0.11 eV. No thicker slab of a metal was tested. No shift of a surface species from a free molecule was checked against measurements, and such a one also has the error of the face's vacuum level. The lines are for this coverage, and include the field of the species in the other cells. In three PBEsol tests outside metals, a quarter of the coverage moved a line by 0.14 to 0.37 eV, or 14 to 27% of the species' change to the vacuum level. A line also depends on its structure: bonds 0.02 Å shorter moved one molecule's Hf 4f by 0.22 eV.", "substrate": {"about": "Its own lines are of a hole in a supercell of 96 atoms of the bulk crystal, at the slab's calculated lattice. The scales' crystals have lattices of their own, so even a pure metal's line can differ a little from the one that sets its scale.", "binding_energy_eV": {"Ru 3d5/2": {"r²SCAN": 279.99, "RPBE": 280.0, "PBEsol": 279.99}}, "clean_face's_work_function_eV": {"r²SCAN": 5.05, "RPBE": 4.87, "PBEsol": 5.17}, "work_function_with_the_species_in_r²SCAN_eV": 4.83}, "lines": [{"line": "C 1s", "atom": "C1", "which_is": "C in CH2, bonded to 2 H, and to 3 Ru of the surface", "atoms_like_it_with_itself": 1, "bond_lengths_ang": {"H": [1.1, 1.21], "surface Ru": [2.06, 2.06, 2.14]}, "height_over_the_clean_face's_outermost_heavy_atom_ang": 1.4, "binding_energy_eV": {"r²SCAN": 283.5, "RPBE": 283.6, "PBEsol": 283.71}, "shifts": [{"from": "free CH4's C bonded to 4 H", "eV": {"r²SCAN": -2.3, "RPBE": -2.38, "PBEsol": -1.95}, "initial-state_part_in_r²SCAN_eV": 2.52, "final-state_part_in_r²SCAN_eV": -4.82}], "in_r²SCAN": {"bader_charge_without_and_with_the_hole_e": [-0.52, -1.11], "species'_gain_of_bader_electrons_with_the_hole": 0.99, "correction_for_the_hole's_images_already_included_eV": 0.0}}, {"line": "Ru 3d5/2", "atom": "Ru2", "which_is": "surface Ru bonded to H and 9 Ru, and to C of the species", "atoms_like_it_with_itself": 1, "bond_lengths_ang": {"H": [1.8], "Ru": "2.58 to 2.79", "species C": [2.14]}, "height_over_the_clean_face's_outermost_heavy_atom_ang": 0.0, "binding_energy_eV": {"r²SCAN": 279.81, "RPBE": 279.82, "PBEsol": 279.82}, "shifts": [{"from": "the substrate's own line", "eV": {"r²SCAN": -0.18, "RPBE": -0.17, "PBEsol": -0.17}, "initial-state_part_in_r²SCAN_eV": -0.16, "final-state_part_in_r²SCAN_eV": -0.02}], "in_r²SCAN": {"bader_charge_without_and_with_the_hole_e": [0.09, -0.2], "correction_for_the_hole's_images_already_included_eV": 0.0}}, {"line": "Ru 3d5/2", "atom": "Ru3", "which_is": "surface Ru bonded to 9 Ru, and to C of the species", "atoms_like_it_with_itself": 2, "bond_lengths_ang": {"Ru": "2.60 to 2.84", "species C": [2.06]}, "height_over_the_clean_face's_outermost_heavy_atom_ang": 0.1, "binding_energy_eV": {"r²SCAN": 279.76, "RPBE": 279.76, "PBEsol": 279.76}, "shifts": [{"from": "the substrate's own line", "eV": {"r²SCAN": -0.24, "RPBE": -0.24, "PBEsol": -0.23}, "initial-state_part_in_r²SCAN_eV": -0.18, "final-state_part_in_r²SCAN_eV": -0.06}], "in_r²SCAN": {"bader_charge_without_and_with_the_hole_e": [0.1, -0.21], "correction_for_the_hole's_images_already_included_eV": 0.0}}], "agreement_of_the_functionals": {"shifts_whose_sign_they_agree_on": 3, "shifts_whose_sign_they_disagree_on": 0, "their_mean_span": "0.15 eV, or 16% of the shifts' mean size"}, "clean_face's_top_atoms'_binding_energies_in_r²SCAN_eV": ["Ru bonded to 9 Ru, 0.0 Å deep: 279.65", "Ru bonded to 12 Ru, 2.0 Å deep: 280.16"], "structure": {"about": "In Å, with z along the outward normal. The atoms with lines are numbered, and the rest of the species and the slab's nearest atoms follow.", "cell_ang": [[10.788, 0.0, 0.0], [-5.394, 9.343, 0.0], [0.0, 0.0, 19.0]], "atoms": ["C1 0.00 0.00 0.00", "Ru2 0.00 1.66 -1.35", "Ru3 -1.42 -0.74 -1.30", "H -0.01 -0.47 0.99", "H 0.00 1.15 0.38", "Ru 1.42 -0.73 -1.30", "Ru -1.34 2.41 -3.42", "Ru 1.35 2.41 -3.43", "Ru -2.68 0.07 -3.43", "Ru -4.02 -0.70 -1.38", "Ru -1.34 -2.26 -3.43", "Ru -2.69 -3.03 -1.38", "Ru 0.00 0.06 -3.47", "Ru -1.35 3.97 -1.38", "Ru 1.35 3.97 -1.38", "Ru -2.73 1.65 -1.39", "Ru 2.73 1.66 -1.39", "Ru 0.00 -3.09 -1.39"]}, "run_times": ["the ground state of a slab in VASP, in PBEsol and then RPBE and then r²SCAN (67 atoms): 802 s on 16 vCPUs (AMD EPYC).", "a core hole of a slab in VASP, in PBEsol and then RPBE and then r²SCAN, 3 runs (67 atoms): 881 to 1,418 s each on 16 vCPUs (AMD EPYC, Intel Xeon)."]}